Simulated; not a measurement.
{"formula": "Cs2KU2Si4O14", "space_group": "P2/m", "property": "refractive index and optical absorption", "method": {"name": "r²SCAN+U by independent particles, moved to HSE06's gap, without excitons, local fields, phonons or spin–orbit coupling", "program": "dft", "known_error": "We have no test on magnets, and in our tests on 54 other crystals with direct gaps over 1.2 eV, it missed the refractive index measured below the gap by 3% on average."}, "notes": ["Spin–orbit coupling, which is left out, splits a partly filled f shell, and may change the gap and this spectrum markedly.", "The onsets share the error of HSE06's gap. We have no test on such magnets, and in our tests on four magnetic dioxides of actinides HSE06 missed the measured gap by 0.3 eV on average.", "The remaining notes are on the crystal's structure and ground state.", "The ground state's moments on uranium are the spins alone, without the orbital moments that spin–orbit coupling brings. The real moments on uranium, and their order, may be quite different, or they may vanish.", "In our tests on UO₂, CeO₂ and CeF₃, the gap in r²SCAN+U was about 1 to 3 eV too narrow (against the measured gaps in Chen and Kaltsoyannis, J. Phys. Chem. C 126, 11426, 2022; Lukens et al., Chemical Science, 2023; and Itoh et al., Journal of Luminescence, 2009).", "With spin–orbit coupling a gap in r²SCAN+U is usually too narrow, so it needn't be nearer the real one than the gap without.", "r²SCAN+U can choose the wrong magnetic order, or give one to a crystal that really has none.", "With a U, an order of the f orbitals can distort a crystal far more than it really does."], "caution": "Some of these results are doubtful; see the notes after them.", "structure": {"cell": {"a": 7.222, "b": 7.635, "c": 7.293, "beta": 108.26}, "sites": [["Cs", "2m", 0.2178, 0, 0.7852], ["K", "1b", 0, 0.5, 0], ["U", "1e", 0.5, 0.5, 0], ["U", "1f", 0, 0.5, 0.5], ["Si", "4o", 0.3099, 0.205, 0.3085], ["O", "2l", 0.5, 0.2029, 0.5], ["O", "2m", 0.2524, 0, 0.2486], ["O", "2n", 0.2587, 0.5, 0.7685], ["O", "4o", 0.1258, 0.2933, 0.3518], ["O", "4o", 0.3577, 0.2938, 0.1281]], "relaxed_in": "r²SCAN+U (U = 1 eV on uranium)", "starting_structure": "a measured one from the Crystallography Open Database"}, "values": {"refractive_index_at_long_wavelengths": 1.7, "electronic_permittivity": 2.89, "refractive_index_at_589_nm": 1.72, "refractive_index_at_589_nm_by_polarisation": {"along b": 1.68, "at 35° from c": 1.71, "at 53° from a": 1.78}, "birefringence_at_long_wavelengths": 0.089, "birefringence_at_589_nm": 0.103, "abbe_number": 36, "onset_of_direct_absorption_at_1_per_μm_eV": 3.14, "onset_above_band_gap_eV": 0.38, "onset_of_direct_absorption_at_10_per_μm_eV": 5.8, "direct_absorption_at_589_nm_per_μm": 0, "efficiency_of_an_ideal_solar_cell_0.5_μm_thick_by_direct_absorption_percent": 1.4}, "ground_state": {"method": "r²SCAN+U", "program": "dft", "energy_above_hull_meV_per_atom": 0, "magnetic_order": "ferrimagnetic", "kind_of_order_is_decided_in_this_method": false}, "notes_on_the_results": {"notes": ["Every transition is moved up by 1.27 eV, which makes the least direct gap 3.08 eV, as in HSE06. The band gap in HSE06 is 2.76 eV, and without a phonon or the flip of a spin nothing is absorbed between the two.", "The transition across r²SCAN+U's least direct gap, at Γ, is forbidden or nearly so: its Kane energy 2|p|²/m is under 0.01 eV. No transition at that point up to 3.0 eV higher has a mean Kane energy of 1 eV.", "Some polarisation reaches 1 per μm at 3.12 eV, but from 4.65 to 5.44 eV none does, and only at 5.58 eV do they all. The first polarisation lies at 38° from a and the last at 50° from a, 13° apart. In between, the strongest absorption falls back to 0.02 per μm, at 4.31 eV.", "Up to 10 eV, the mean ε₂, smoothed, has peaks of 0.18 at 3.8 eV, 1.2 at 6.2 eV and 1.5 at 7.9 eV.", "Sunlight (AM1.5G) offers 3.5 mA/cm² above the band gap of 2.76 eV, of which a film 500 nm thick on a mirror, with no reflection at its front, absorbs 0.6 by direct transitions. With only the radiative loss of a perfect absorber with that gap, a film's efficiency would be 1.4%.", "In a magnet one shift for all transitions is crude, and those within an ion's own shell, which colour many such crystals, are missing. With uranium, spin–orbit coupling could lower the edge by anything from almost nothing to about 1.2 eV, depending on which states form it. If p, d or f levels of uranium form a band edge, spin–orbit coupling mixes them, which can brighten a weak or forbidden transition, though not one that parity forbids, and can shrink the spread between polarisations. r²SCAN+U misplaces the f levels of uranium, so the transitions from or to them are unreliable.", "A weaker band lies below the main absorption, and the onset at 1 per μm may be either's.", "The remaining notes are on the crystal's structure and ground state.", "The crystal's relaxation began in space group Cmmm with 23 atoms in the primitive cell, and didn't keep that symmetry.", "The magnetic order is undecided, since the lowest states are too close to rank with confidence."]}, "run_times": {"this_property": ["HSE06 single point with band energies, 2 runs (23 atoms, 3×3×3 k-mesh, bands at 8 k-points, spin-polarised): 10 to 11 min each on 16 vCPUs (AMD EPYC).", "PBEsol+U single point, 2 runs (23 atoms, 6 k-points, spin-polarised): 14 s to 1.7 min each on 4 vCPUs (AMD EPYC).", "PBEsol+U search for the lowest filling of the orbitals (23 atoms, 6 k-points, spin-polarised, light settings): 5.5 min on 4 vCPUs (AMD EPYC).", "r²SCAN+U single point with independent-particle optics, 2 runs (23 atoms, 120 k-points, spin-polarised): 97 s (1 k-point for the optics, 59 empty bands) and 21 min (102 empty bands) on 16 vCPUs (AMD EPYC).", "Together these used 12 vCPU-hours."]}}